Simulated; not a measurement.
{"property": "binding energies and charge levels of a defect pair", "host": "cubic BN", "formula": "BN", "space_group": "F-43m", "defect": "Mg on a site of B next to Mg on a site of B", "symbol": "Mg_B–Mg_B", "method": "The defects' values and the gaps are calculated by DFT, and not measured. The main ones are the hybrid HSE06's, with PBE0's and r²SCAN's beside them where those were obtained. The program is the DFT code, a plane-wave PAW code, at 420 eV, with one mean-value k-point in each supercell. In every functional the cell is held at r²SCAN's lattice, and the host's sites and the distances between them are r²SCAN's. At each charge r²SCAN relaxed many starts in the small cell (sites, bonds made or broken, spins and random moves), and the best of those in the main cell. HSE06 then relaxed the best few at the charges that might be stable, with further starts where a carrier might settle on one atom. PBE0, whose gap is wider, relaxed HSE06's lowest states again. Charged cells have Kumagai and Oba's correction (Phys. Rev. B 89, 195205), by our own code, with the static permittivity. Band edges are the perfect crystal's in the same functional, a hybrid's from a coarse mesh plus r²SCAN's change to a fine one, and they aren't shifted to the measured gap. As a check of the size, r²SCAN's lowest structures were relaxed again in the large cell. There is no spin–orbit coupling, dispersion term or vibrational energy. Each run's spin is collinear and fixed. Open shells with no net spin were tried only on dangling bonds in a covalent crystal, or where some moments had turned over by themselves. Holes on separate anions were mostly tried only with parallel spins, so their net spin is undecided.", "known_error": "Against 60 measured levels of pairs, most of them in Si and none a deep one in an oxide, this method's HSE06 missed by 0.09 eV on average and by at most 0.42, so close levels or spins may be in the wrong order, and 14 of the 60 came out metastable or at or beyond a band's edge. Against 18 measured binding energies HSE06 missed by 0.21 eV on average and by at most 0.74, nearly always binding too strongly. Other functionals' values weren't checked against measurements. Levels in wide-gap oxides and nitrides are probably less sure, since they move with the share of exact exchange. The large cell moved about 95% of r²SCAN's levels and bindings by 0.09 eV or less, though it tends to move a layered host's further. Searching 61 defects again, with three times the random moves, found a lower state in HSE06 for 5 of them, by 0.2 to 0.5 eV, and at 7 of 183 stable charges.", "definitions": "The two parts are nearest neighbours of their kinds of site, and an interstitial lies beside its partner or on an atom beside it. A binding energy is the separate parts' energy less the pair's, so it's positive where they attract. At a fixed charge the parts share it in the cheapest way that their counted states allow, which may leave a hole (h⁺) or an electron (e⁻) to the crystal. At a given Fermi level each has its own stable charge, and electrons come and go at that level. A neutral defect is the lowest of its neutral state and its charged ones with their carriers given to the crystal, at the band's edge or self-trapped. Each charge has the lowest sites, shape and spin that were found for it, so a level may join states on unlike sites. Levels are thermodynamic. Stable charges, structures and unlabelled values are HSE06's. A level at or just beyond an edge is of a localised state, and may lie inside the real gap, above all where HSE06's is too narrow. Another functional's values are for the same charges, from its own valence band, and may lie outside its own gap. They're left out where no such state was obtained in it, or its lowest isn't counted. A state isn't counted if a carrier has over 30% of its weight spread on the far half of the atoms, so shallow, hydrogen-like levels are missing, and such a donor or acceptor shows as charged across the gap. Nor is one in which the host breaks down at an extreme charge, by joining its anions with more holes than the parts bring or by further atoms leaving their sites, though most that have a milder charge's shape do count, as do most pairs with v_O at +2. Such states weren't searched in full. A state's energy is its cell's less the perfect cell's, with its electrons exchanged at the valence band's top and no reservoir for its atoms. Its nearest atoms are in Å from its middle. An atom's moment is the spin in its share of the cell, which can be a neighbour's dangling bond's. A small v is a vacancy.", "notes_with_values_in_HSE06_unless_they_name_another_method": [], "band_gap_eV": {"HSE06": 5.79, "PBE0": 6.56, "r2SCAN": 5.0}, "binding_energies": {"at_fixed_charge": [{"reaction": "Mg_B(0) + Mg_B(0) → Mg_B–Mg_B(0)", "binding_eV": {"HSE06": 0.42, "PBE0": 0.41, "r2SCAN": 0.36, "r2SCAN_in_the_large_cell": 0.39}}, {"reaction": "Mg_B(-1) + Mg_B(0) → Mg_B–Mg_B(-1)", "binding_eV": {"HSE06": 0.46, "PBE0": 0.47, "r2SCAN": 0.31, "r2SCAN_in_the_large_cell": 0.35}}, {"reaction": "Mg_B(-1) + Mg_B(-1) → Mg_B–Mg_B(-2)", "binding_eV": {"HSE06": -0.82, "PBE0": -0.82, "r2SCAN": -0.81, "r2SCAN_in_the_large_cell": -0.78}}], "by_fermi_level_in_HSE06": [{"fermi_level": "the valence band's top", "reaction": "Mg_B(+1) + Mg_B(+1) + 2 e⁻ → Mg_B–Mg_B(0)", "binding_eV": {"HSE06": 0.27}}, {"fermi_level": "mid-gap", "reaction": "Mg_B(-1) + Mg_B(-1) → Mg_B–Mg_B(-2)", "binding_eV": {"HSE06": -0.82}}, {"fermi_level": "the conduction band's bottom", "reaction": "Mg_B(-1) + Mg_B(-1) → Mg_B–Mg_B(-2)", "binding_eV": {"HSE06": -0.82}}], "between_neutral_defects_in_HSE06": {"binding_eV": {"HSE06": 0.42}, "with_their_carriers_in_the_crystal": []}, "further_apart_in_r2SCAN": {"charge": -2, "about": "Some pairings beyond nearest neighbours, on the nearest pair's kinds of site, each relaxed once at its spin, with no search. A negative energy means that it's bound more strongly.", "pairings": [{"sites_apart_Å": 3.61, "energy_above_the_nearest_pair_eV": {"r2SCAN": -0.28}}]}}, "stable_charges_in_HSE06": [0, -1, -2], "charge_transition_levels": [{"transition": "(0/-1)", "above_valence_band_eV": {"HSE06": 0.58, "PBE0": 0.9, "r2SCAN": 0.43, "r2SCAN_in_the_large_cell": 0.39}, "below_conduction_band_in_HSE06_eV": 5.22}, {"transition": "(-1/-2)", "above_valence_band_eV": {"HSE06": 1.9, "PBE0": 2.26, "r2SCAN": 1.49, "r2SCAN_in_the_large_cell": 1.47}, "below_conduction_band_in_HSE06_eV": 3.89}], "parts_alone": {"Mg_B": {"stable_charges_in_HSE06": [1, 0, -1], "charge_transition_levels": [{"transition": "(+1/0)", "above_valence_band_eV": {"HSE06": 0.07, "PBE0": 0.39, "r2SCAN": -0.09, "r2SCAN_in_the_large_cell": -0.07}, "below_conduction_band_in_HSE06_eV": 5.72}, {"transition": "(0/-1)", "above_valence_band_eV": {"HSE06": 0.62, "PBE0": 0.96, "r2SCAN": 0.38, "r2SCAN_in_the_large_cell": 0.35}, "below_conduction_band_in_HSE06_eV": 5.18}]}}, "states": [{"method": "HSE06", "charge": 1, "stable_for_fermi_levels_eV": null, "net_spin_μB": 3, "structure": "One Mg lies on a 4-fold site of B, with 4 N at 1.83 to 1.86 Å. One Mg lies on a 4-fold site of B, with 4 N at 1.82 to 1.86 Å. Those two atoms are 2.65 Å apart. Its largest moments, in μB, are 0.51 on N, 0.48 on N, 0.26 on N, 0.18 on N and 0.16 on N.", "energy_eV": {"HSE06": -3521.88}, "of_which_Kumagai_Oba_correction_eV": 0.329}, {"method": "HSE06", "charge": 0, "stable_for_fermi_levels_eV": [0.0, 0.58], "net_spin_μB": 2, "structure": "One Mg lies on a 4-fold site of B, with 4 N at 1.81 to 1.86 Å. One Mg lies on a 4-fold site of B, with 4 N at 1.81 to 1.86 Å. Those two atoms are 2.62 Å apart. Its largest moments, in μB, are 0.53 on N, 0.17 on N, 0.16 on N, 0.14 on N and 0.14 on N.", "energy_eV": {"HSE06": -3521.88}, "of_which_Kumagai_Oba_correction_eV": 0, "nearest_atoms": ["Mg 0.93 -0.92 0.00", "Mg -0.93 0.92 0.00", "N -0.17 -1.96 1.00", "N -1.96 -0.18 1.00", "N 0.18 1.97 1.02", "N 1.98 0.18 1.02", "N -1.94 1.94 -1.14", "N 1.94 -1.94 -1.14", "N 0.01 0.00 -1.32"]}, {"method": "HSE06", "charge": -1, "stable_for_fermi_levels_eV": [0.58, 1.9], "net_spin_μB": 1, "structure": "One Mg lies on a 4-fold site of B, with 4 N at 1.81 to 1.86 Å. One Mg lies on a 4-fold site of B, with 4 N at 1.81 to 1.86 Å. Those two atoms are 2.60 Å apart. Its largest moments, in μB, are 0.56 on N.", "energy_eV": {"HSE06": -3521.303}, "of_which_Kumagai_Oba_correction_eV": 0.115, "nearest_atoms": ["Mg 0.92 -0.92 0.00", "Mg -0.92 0.92 0.00", "N 0.18 1.96 1.00", "N 1.96 0.17 1.00", "N -1.96 -0.18 1.00", "N -0.17 -1.96 1.00", "N -1.94 1.94 -1.14", "N 1.94 -1.94 -1.14", "N 0.00 0.00 -1.34"]}, {"method": "HSE06", "charge": -2, "stable_for_fermi_levels_eV": [1.9, 5.79], "net_spin_μB": 0, "structure": "One Mg lies on a 4-fold site of B, with 4 N at 1.81 to 1.83 Å. One Mg lies on a 4-fold site of B, with 4 N at 1.81 to 1.83 Å. Those two atoms are 2.61 Å apart.", "energy_eV": {"HSE06": -3519.403}, "of_which_Kumagai_Oba_correction_eV": 0.738, "nearest_atoms": ["Mg 0.00 -0.92 0.92", "Mg 0.00 0.92 -0.92", "N -1.25 0.00 0.00", "N -1.09 1.96 -1.96", "N -1.09 -1.96 1.96", "N 1.04 -0.17 -1.96", "N 1.04 0.16 1.96", "N 1.04 -1.96 -0.16", "N 1.04 1.96 0.17"]}], "search": {"charges_tried": [-4, -3, -2, -1, 0, 1, 2, 3, 4], "r2SCAN_relaxations_in_the_small_cell": 437, "r2SCAN_relaxations_in_the_main_cell": 31, "HSE06_relaxations": 22}, "host_crystal": {"lattice": "relaxed in r²SCAN", "primitive_cell_Å": ["1.8048 -1.8048 0.0000", "-1.8048 0.0000 -1.8048", "1.8048 1.8048 0.0000"], "atoms_Å": ["B 0.0000 0.0000 0.0000", "N 0.9024 -0.9024 -0.9024"], "static_permittivity_in_r2SCAN_xx_yy_zz": [6.9, 6.9, 6.9], "supercells": {"small": {"atoms": 96, "nearest_image_Å": 8.8}, "main": {"atoms": 216, "nearest_image_Å": 10.8, "matrix": [[-3, 0, 3], [-3, 0, -3], [-3, -6, -3]], "k_point": [0.23, -0.23, -0.25]}, "large": {"atoms": 512, "nearest_image_Å": 14.4}}}, "run_times": ["search of many r²SCAN relaxations, four at a time, in the small cell, 11 runs (96 atoms): 305 to 861 s each on 16 vCPUs (AMD EPYC).", "r²SCAN relaxation, in the main cell, 33 runs: 24 to 285 s each on 8 vCPUs (AMD EPYC, Intel Xeon).", "HSE06 band edges, in the primitive cell (2 atoms): 5 s on 32 vCPUs (AMD EPYC).", "r²SCAN band edges, in the primitive cell, 2 runs (2 atoms): 6 to 28 s each on 32 vCPUs (AMD EPYC).", "HSE06 relaxation, in the main cell, 23 runs: 4 to 21 s each on one H100.", "r²SCAN relaxation, in the large cell, 5 runs: 4 to 11 s each on one H100.", "PBE0 relaxation, in the main cell, 5 runs: 4 to 12 s each on one H100.", "PBE0 band edges, in the primitive cell (2 atoms): 5 s on 32 vCPUs (AMD EPYC)."]}